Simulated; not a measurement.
{"conductor": "RuAl (CsCl type)", "boundary": "Σ3 (111)[1-10] symmetric tilt boundary", "disorientation_deg": 60.0, "guest": "Ni in place of Ru", "series": ["The resistance that guests add to the Σ3 (111)[1-10] symmetric tilt boundary of RuAl (CsCl type)", "The resistance that Ni adds to conductors' grain boundaries"], "method": "Landauer transmission at zero bias between two semi-infinite perfect crystals, from plane-wave PAW DFT in our DFT code, in r²SCAN, PBEsol and LAK (the meta-GGA of Lebeda, Aschebrock and Kümmel), all on one structure. The junction's potential comes from a slab of 55 atoms, with about 15 Å or more of each crystal, k-points that span 38 Å or more, a Gaussian smearing of 0.1 eV and no search for lower electronic states. Each crystal's potential comes from a bulk run of its own. The plane waves fade out smoothly around 480 eV in r²SCAN, 360 eV in PBEsol and 570 eV in LAK. The conductance per area, G, is averaged over the electrons' energies at 300 K, with the atoms at rest, and is summed over 1,555 inequivalent k-points in r²SCAN, which the program refined. With G₁ and G₂ the perfect crystals' ballistic conductances, the specific resistance is 1/G − (1/G₁ + 1/G₂)/2, a formula that takes the arriving electrons' directions to be randomised. 1 fΩ m² is 10⁻¹⁵ Ω m². Those sizes and methods are of the cell with 6.49 guests per nm². The clean boundary has the same cutoffs, in its own repeat.", "structure_found_by": "The clean boundary is flat, ordered and at 0 K. 1,140 trials on interatomic potentials, ranked by the learned potential PET-MAD, proposed its forms, at the crystal's own composition. r²SCAN relaxed the best in a periodic bicrystal, whose boundaries are about 12 Å apart, and this is the lowest that ended soundly, or the simplest that ties with it. It was then set between two perfect crystals at r²SCAN's lattice, which were held at the offset of that bicrystal's grains, and r²SCAN relaxed the 19 Å between them again, in a slab with about 7 Å or more of each. At 1.62 guests per nm², a learned potential proposed the guest's sites, r²SCAN relaxed 2 of them, and the lowest sound one was taken. Each denser cell starts from that site in a smaller repeat, with no new search, so it needn't be the lowest form at its coverage, and whether it would form wasn't calculated. Every cell was relaxed as a bicrystal with guests at one of its two boundaries, whose grains could part and slide, and then between perfect crystals as the clean one was. The guests are an ordered array, and not a random one. The dilute guest had no moment over 0.1 μB, so no cell has spin.", "tests": "On 15 ordered grain boundaries in 11 conductors, 25 Å of each crystal in the slab changed the resistance by at most 0.5%. Relaxing a region about 10 Å thicker around each of those boundaries changed its resistance by at most 2%. As a second code, SIESTA with TBtrans repeated 200 of our smaller ordered boundaries in PBEsol, on the same structures and by the same formula. Of those, 95 had a guest, and 183 were drawn at random. It gave no result on 2 more. Our DFT code's whole resistance differed from SIESTA's by a median 1.3%, and by at most 20%. In seven null tests, in which the guest was the host's own atom in a shaken supercell, the resistance came within 1.5% of the clean boundary's, and our margin for a real change is twice that. Without the refined run, what the guests add in the main method moved by a median 0.2% of the clean boundary's resistance, and by at most 3%, in 51 cells of 19 cases. A null test at copper's coherent twin was then 3.6% off, so without that run the margin is 7% at a boundary that reflects under a tenth.", "lab_check": "We found no usable measurement of what a known amount of an impurity adds to a boundary's resistance. On elemental metals' clean boundaries this method missed its lab check, as in earlier studies, since real polycrystals resisted up to several times as much.", "the_dilute_site": {"about": "In r²SCAN, PBEsol and RPBE, on r²SCAN's structures, scaled to each method's lattice, at a fixed length and at 0 K. A negative energy favours the boundary over the guest's lowest such site in the bulk. In 20 tests, twice the area moved such an energy by about 0.04 eV on average (3 to 6% of the mean size), and by 0.2 eV at most. The lab check above isn't of these energies.", "sort": "in place of Ru", "distance_from_the_boundary's_plane_A": 1.21, "segregation_energy_eV": {"r²SCAN": 0.18, "PBEsol": 0.09, "RPBE": 0.15}}, "by_coverage": [{"guests_per_nm2": 1.62, "guests'_spacing_along_their_rows_and_between_those_A": [8.4, 7.3], "doubts": ["Some of these results are doubtful; see the notes after them."], "results": {"r²SCAN": {"specific_resistance_fOhm_m2": 1.33, "conductance_per_fOhm_m2": 0.4883, "perfect_crystal's_ballistic_conductance_per_fOhm_m2": 1.39, "percent_of_channels_reflected": 64.8, "program's_estimate_of_the_k_sum's_error_in_the_conductance_percent": 0.8}, "PBEsol": {"specific_resistance_fOhm_m2": 1.31, "conductance_per_fOhm_m2": 0.4937, "perfect_crystal's_ballistic_conductance_per_fOhm_m2": 1.39, "percent_of_channels_reflected": 64.5, "program's_estimate_of_the_k_sum's_error_in_the_conductance_percent": 0.7}, "LAK": {"specific_resistance_fOhm_m2": 1.38, "conductance_per_fOhm_m2": 0.4764, "perfect_crystal's_ballistic_conductance_per_fOhm_m2": 1.39, "percent_of_channels_reflected": 65.6, "program's_estimate_of_the_k_sum's_error_in_the_conductance_percent": 0.7}}, "clean_boundary's_specific_resistance_fOhm_m2": {"r²SCAN": 1.5, "PBEsol": 1.5, "LAK": 1.53}, "added_resistance_fOhm_m2": {"r²SCAN": -0.18, "PBEsol": -0.19, "LAK": -0.15}, "added_as_percent_of_the_clean": {"r²SCAN": -12, "PBEsol": -13, "LAK": -10}, "agreement": "All 3 methods with a value have it lower the resistance, by 10% to 13%.", "in_r²SCAN": {"guest's_neighbours_within_1.25_times_its_shortest_bonds_A": {"Ru": [2.36, 2.82, 2.82, 2.82], "Al": [2.48, 2.51, 2.51, 2.51, 2.63, 2.63, 2.63]}, "widening_over_the_clean_boundary_A": -0.04, "grains'_slide_from_the_start_A": 0.0, "largest_change_in_a_distance_under_3.5_A_from_the_start_A": 0.01, "guest's_Bader_charge_e": -1.3}, "notes_on_the_results": {"doubts": ["In r²SCAN and PBEsol and LAK this cell or the clean one lacks the second, refined self-consistent run, so their difference is less sure."]}}, {"guests_per_nm2": 3.24, "guests'_spacing_along_their_rows_and_between_those_A": [4.2, 7.3], "doubts": ["Some of these results are doubtful; see the notes after them."], "results": {"r²SCAN": {"specific_resistance_fOhm_m2": 1.19, "conductance_per_fOhm_m2": 0.5239, "perfect_crystal's_ballistic_conductance_per_fOhm_m2": 1.39, "percent_of_channels_reflected": 62.2, "program's_estimate_of_the_k_sum's_error_in_the_conductance_percent": 0.8}, "PBEsol": {"specific_resistance_fOhm_m2": 1.15, "conductance_per_fOhm_m2": 0.5333, "perfect_crystal's_ballistic_conductance_per_fOhm_m2": 1.39, "percent_of_channels_reflected": 61.5, "program's_estimate_of_the_k_sum's_error_in_the_conductance_percent": 0.8}, "LAK": {"specific_resistance_fOhm_m2": 1.26, "conductance_per_fOhm_m2": 0.506, "perfect_crystal's_ballistic_conductance_per_fOhm_m2": 1.39, "percent_of_channels_reflected": 63.6, "program's_estimate_of_the_k_sum's_error_in_the_conductance_percent": 0.8}}, "clean_boundary's_specific_resistance_fOhm_m2": {"r²SCAN": 1.5, "PBEsol": 1.5, "LAK": 1.53}, "added_resistance_fOhm_m2": {"r²SCAN": -0.32, "PBEsol": -0.34, "LAK": -0.27}, "added_as_percent_of_the_clean": {"r²SCAN": -21, "PBEsol": -23, "LAK": -18}, "agreement": "All 3 methods with a value have it lower the resistance, by 18% to 23%.", "in_r²SCAN": {"guest's_neighbours_within_1.25_times_its_shortest_bonds_A": {"Ru": [2.34, 2.81, 2.81, 2.81], "Al": [2.46, 2.51, 2.52, 2.52, 2.61, 2.68, 2.68]}, "widening_over_the_clean_boundary_A": -0.07, "grains'_slide_from_the_start_A": 0.05, "largest_change_in_a_distance_under_3.5_A_from_the_start_A": 0.05, "guest's_Bader_charge_e": -1.26}, "notes_on_the_results": {"doubts": ["In r²SCAN and PBEsol and LAK this cell or the clean one lacks the second, refined self-consistent run, so their difference is less sure."]}}, {"guests_per_nm2": 6.49, "guests'_spacing_along_their_rows_and_between_those_A": [4.2, 3.7], "doubts": ["Some of these results are doubtful; see the notes after them."], "results": {"r²SCAN": {"specific_resistance_fOhm_m2": 0.915, "conductance_per_fOhm_m2": 0.6115, "perfect_crystal's_ballistic_conductance_per_fOhm_m2": 1.39, "percent_of_channels_reflected": 55.9, "program's_estimate_of_the_k_sum's_error_in_the_conductance_percent": 0.5}, "PBEsol": {"specific_resistance_fOhm_m2": 0.897, "conductance_per_fOhm_m2": 0.6181, "perfect_crystal's_ballistic_conductance_per_fOhm_m2": 1.39, "percent_of_channels_reflected": 55.4, "program's_estimate_of_the_k_sum's_error_in_the_conductance_percent": 0.7}, "LAK": {"specific_resistance_fOhm_m2": 0.935, "conductance_per_fOhm_m2": 0.6045, "perfect_crystal's_ballistic_conductance_per_fOhm_m2": 1.39, "percent_of_channels_reflected": 56.5, "program's_estimate_of_the_k_sum's_error_in_the_conductance_percent": 0.8}}, "clean_boundary's_specific_resistance_fOhm_m2": {"r²SCAN": 1.5, "PBEsol": 1.5, "LAK": 1.53}, "added_resistance_fOhm_m2": {"r²SCAN": -0.59, "PBEsol": -0.6, "LAK": -0.59}, "added_as_percent_of_the_clean": {"r²SCAN": -39, "PBEsol": -40, "LAK": -39}, "agreement": "All 3 methods with a value have it lower the resistance, by 39% to 40%.", "in_r²SCAN": {"guest's_neighbours_within_1.25_times_its_shortest_bonds_A": {"Ru": [2.3, 2.78, 2.79, 2.79], "Al": [2.43, 2.52, 2.52, 2.52, 2.71, 2.71, 2.71]}, "widening_over_the_clean_boundary_A": -0.18, "grains'_slide_from_the_start_A": 0.02, "largest_change_in_a_distance_under_3.5_A_from_the_start_A": 0.11, "guest's_Bader_charge_e": -1.22}, "notes_on_the_results": {"doubts": ["In r²SCAN and PBEsol and LAK this cell or the clean one lacks the second, refined self-consistent run, so their difference is less sure."]}}], "the_boundary": {"about": "In r²SCAN, for the clean boundary in the periodic bicrystal. A bond joins unlike atoms within 3.23 Å. An atom is disturbed if its neighbours lie, as a root mean square, over a tenth of the shortest bond from their places in either grain.", "lattice_constants_A": [2.983, 2.983, 2.983], "energy_J_m2": 1.557, "excess_volume_A3_per_A2": 0.43, "repeat's_area_A2": 15.4, "the_boundary's_plane_is": "a mirror", "disturbed_atoms_per_nm2": 32.4, "net_bonds_missing_per_nm2": 13.0, "shortest_distances_A": {"bicrystal": {"Al–Al": 2.92, "Al–Ru": 2.49, "Ru–Ru": 2.32}, "bulk": {"Al–Al": 2.98, "Al–Ru": 2.58, "Ru–Ru": 2.98}}}, "structure_at_6.49_guests_per_nm2": {"guest's_place_among_the_atoms_between_counted_from_0": 9, "repeat_in_the_plane_A": [[4.2186, 0.0, 0.0], [2.1093, 3.6535, 0.0]], "lower_crystal": {"fills_the_heights_below_A": 3.225, "vectors_A": [[-2.1093, 3.6535, 0.0], [-4.2186, 0.0, 0.0], [-2.1093, 1.2178, 1.7223]], "atoms_A": [["Ru", 2.106, 0.006, 6.239], ["Al", 2.106, 0.006, 8.823]]}, "atoms_between_A": [["Al", 2.107, 0.006, 3.648], ["Ru", 2.108, 2.441, 4.512], ["Al", 4.218, 1.222, 5.397], ["Ru", 2.109, 0.004, 6.219], ["Al", 2.109, 2.44, 7.119], ["Ru", 4.219, 1.221, 7.991], ["Al", 2.109, 0.004, 8.732], ["Ru", 2.109, 2.439, 9.812], ["Al", 4.218, 1.222, 10.521], ["Ni", 2.108, 0.005, 11.163], ["Al", 2.105, 2.443, 12.349], ["Ru", 2.104, 0.008, 13.466], ["Al", 4.213, 1.226, 14.282], ["Ru", 2.104, 2.444, 14.968], ["Al", 2.106, 0.007, 16.033], ["Ru", 4.215, 1.224, 16.814], ["Al", 2.107, 2.441, 17.652], ["Ru", 2.108, 0.004, 18.56], ["Al", 4.219, 1.221, 19.397], ["Ru", 2.112, 2.437, 20.266], ["Al", 2.114, 0.0, 21.139]], "upper_crystal": {"fills_the_heights_above_A": 21.56, "vectors_A": [[2.1093, -3.6535, 0.0], [4.2186, 0.0, 0.0], [2.1093, -1.2178, 1.7223]], "atoms_A": [["Ru", 2.116, -0.002, 18.546], ["Al", 2.116, -0.002, 21.129]]}}, "notes_on_the_results": {"doubts": ["In r²SCAN the guest hardly binds to this boundary, if at all, so it wouldn't gather there. Its site lies 1.2 Å from the plane."]}, "run_times": ["r²SCAN relaxation between two leads, in our DFT code, 2 runs (37 atoms): 12 to 84 s each on 16 vCPUs (AMD EPYC, AMD EPYC 9755).", "r²SCAN relaxation of a bicrystal and its third vector, in our DFT code, 2 runs (112 atoms): 8 to 12 s each on one H100.", "r²SCAN relaxation between two leads, in our DFT code, 2 runs (74 to 148 atoms): 64 to 196 s each on 32 vCPUs (AMD EPYC, AMD EPYC 9755).", "r²SCAN transmission in our DFT code, 2 runs (110 to 220 atoms): 74 to 238 s each on one H100.", "PBEsol transmission in our DFT code, 2 runs (110 to 220 atoms): 77 to 165 s each on one H100.", "LAK transmission in our DFT code, 2 runs (110 to 220 atoms): 81 to 307 s each on one H100.", "r²SCAN transmission in our DFT code, 2 runs (55 atoms): 146 to 843 s each on 16 vCPUs (Intel Xeon, Intel Xeon 6975P-C).", "PBEsol transmission in our DFT code, 2 runs (55 atoms): 139 to 890 s each on 16 vCPUs (AMD EPYC 9755, Intel Xeon 6975P-C).", "LAK transmission in our DFT code, 2 runs (55 atoms): 338 to 1,251 s each on 16 vCPUs (Intel Xeon, Intel Xeon 6975P-C).", "r²SCAN relaxation of a bicrystal and its third vector, in our DFT code, 4 runs (28 to 56 atoms): 17 to 87 s each on 16 vCPUs (AMD EPYC, Intel Xeon)."]}